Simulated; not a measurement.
{"formula": "MnFe3N4", "space_group": "I-42m", "property": "magnetic ground state among collinear orders", "method": {"name": "r²SCAN", "program": "dft", "known_error": "On metals of V to Ni other than oxides and halides in our tests, it told rightly whether a magnet has a net moment or is an antiferromagnet in 82 of 96, made strong magnets' net moments 14% too large on average, and gave moments to 13 of 22 that have no magnetic order. Its competing phases and elements may have used any of our builds. Put on one zero, their energies agreed within 0.13 meV per atom in nine of ten, but about one magnetic run in fifty ended in another state."}, "notes": ["The moments are spins alone, and a site's is that within a sphere whose radius is about 0.4 of its atom's shortest bond.", "A label such as Fe1 counts that element's sites, in the structure's order.", "Moments that are too large can reverse the polarisation's sign, as they do in iron.", "In our tests r²SCAN made most magnetic metals' net moments too large, a few by over half. A weak moment can be several times too large, and even a large one may not be real."], "caution": "Some of these results are doubtful; see the notes after them.", "structure": {"cell": {"a": 4.399, "c": 8.986}, "sites": [["Mn", "2a", 0, 0, 0], ["Fe", "2b", 0, 0, 0.5], ["Fe", "4d", 0, 0.5, 0.25], ["N", "8i", 0.2534, 0.2534, 0.1228]], "relaxed_in": "r²SCAN", "starting_structure": "a calculated one from the Alexandria database"}, "values": {"magnetic_order": "ferrimagnetic", "kind_of_order_is_decided_in_this_method": false, "net_moment_μB_per_formula_unit": 0.81, "magnetisation_T": 0.11, "site_moments_μB": {"Mn": -2.88, "Fe1": -2.92, "Fe2": 3.15, "N": 0.11}, "spin_polarisation_at_fermi_level_percent": -63, "list_of_orders": [{"order": "the ground state's order (spins opposed in none of the Fe1–Mn pairs at 3.11 Å, none of the Fe2–Fe2 pairs at 3.11 Å, all of the Fe2–Mn pairs at 3.14 Å and none of the Fe1–Mn pairs at 4.49 Å)", "energy_meV_per_magnetic_atom": -514}, {"order": "spins opposed in all of the Fe1–Mn pairs at 3.11 Å, all of the Fe2–Fe2 pairs at 3.11 Å, half of the Fe2–Mn pairs at 3.14 Å and none of the Fe1–Mn pairs at 4.49 Å", "energy_meV_per_magnetic_atom": -494}, {"order": "spins opposed in all of the Fe1–Mn pairs at 3.11 Å, all of the Fe2–Fe2 pairs at 3.11 Å, half of the Fe2–Mn pairs at 3.14 Å and all of the Fe1–Mn pairs at 4.49 Å", "energy_meV_per_magnetic_atom": -481}, {"order": "Fe opposed to Mn (spins opposed in all of the Fe1–Mn pairs at 3.11 Å, none of the Fe2–Fe2 pairs at 3.11 Å, all of the Fe2–Mn pairs at 3.14 Å and all of the Fe1–Mn pairs at 4.49 Å)", "energy_meV_per_magnetic_atom": -254}, {"order": "parallel spins", "energy_meV_per_magnetic_atom": 0}]}, "ground_state": {"method": "r²SCAN", "program": "dft", "energy_above_hull_meV_per_atom": 44}, "notes_on_the_results": {"notes": ["By their coarse meshes of k-points, the list's energies can be several meV off.", "The polarisation is averaged over about 0.1 eV, and is negative since it favours the minority spin.", "The magnetic order is undecided, since the lowest states are too close to rank with confidence. One of them has opposed spins and no net moment, and the values are for another. Spins are parallel out to 3.11 Å, and opposed in all of the Fe1–Fe2 pairs at 3.14 Å and in all of the Fe2–Mn pairs at 3.14 Å.", "This is the lowest state found from 32 collinear starts. The list's distances and energies, per Mn or Fe atom, are from rougher runs with fewer k-points, on one structure close to the final one. With the two compared states relaxed and with the full k-points, this state lies 231 meV per Mn or Fe atom below the state whose large Mn spins are parallel. The list leaves out further states, from −354 up."]}}